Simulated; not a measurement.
{"formula": "Fe3Co4Ga", "space_group": "P4/mmm", "property": "surface energy and work function", "of": {"face": "(1 0 1)", "terminations": ["FeGa, with 2 Co at 0.82 Å beneath it as cut", "2 Co, with 2 Fe at 0.82 Å beneath it as cut"]}, "method": {"name": "r²SCAN on a slab", "program": "dft", "known_error": "In our r²SCAN tests on four faces of Fe and Ni, work functions were 0.25 to 1.0 eV too low, and Fe's mean surface energy matched measurement; other magnets' are untested."}, "notes": ["The slab was started in the crystal's magnetic order, and no other was tried at the face.", "The surface stress is rough: in our test on one face of a metal, it went from 0.8 to 1.9 N/m with the mesh and the thickness.", "The moments are sizes, for each element's outermost atoms, however deep those lie. Each is within a sphere whose radius is about 0.4 of its atom's shortest bond, so a change in that bond at the face changes the value by that alone.", "The cut breaks 28.6 Fe–Co (2.44 to 2.48 Å), 21.5 Co–Co (2.77 to 2.92 Å), 14.3 Co–Ga (2.48 Å), 10.7 Fe–Fe (2.84 Å) and 10.7 Fe–Ga (2.84 Å) bonds per nm², for the two new faces together.", "The slab's two sides differ, so its energy and stress are their means, and any pair of numbers is in the order of the terminations.", "The slab is bare and stoichiometric. A learned potential (PET-OMat) chose its cut and starting positions, from which r²SCAN relaxed it, with its middle held. A reconstruction may have been missed, and no other thickness was tried.", "The remaining notes are on the crystal's structure and ground state.", "r²SCAN can give a metal moments that are too large, or that the real one lacks, and can choose the wrong order."], "structure": {"cell": {"a": 4.016, "c": 5.69}, "sites": [["Fe", "1a", 0, 0, 0], ["Fe", "1b", 0, 0, 0.5], ["Fe", "1c", 0.5, 0.5, 0], ["Co", "4i", 0, 0.5, 0.2435], ["Ga", "1d", 0.5, 0.5, 0.5]], "relaxed_in": "r²SCAN", "starting_structure": "a calculated one from the Alexandria database", "slab": {"atoms": 32, "thickness_A": 13.1, "surface_cell": {"a": 4.02, "b": 6.96, "gamma": 90.0}}}, "values": {"mean_surface_energy_J_per_m2": 2.86, "work_function_eV": [4.36, 3.99], "mean_tensile_surface_stress_averaged_over_directions_N_per_m": 2.1, "outer_atoms_move_out_from_slab_middle_A": [{"Fe": -0.12, "Ga": -0.1}, {"Co": -0.1}], "moment_within_spheres_of_topmost_atoms_μB": [{"Fe": 3.18, "Co": 1.62}, {"Fe": 3.0, "Co": 1.97}], "their_moment_within_spheres_in_the_crystal_μB": [{"Fe": 3.07, "Co": 1.7}, {"Fe": 3.02, "Co": 1.7}]}, "ground_state": {"method": "r²SCAN", "program": "dft", "energy_above_hull_meV_per_atom": 0, "magnetic_order": "ferromagnetic"}, "notes_on_the_results": {"notes": ["Another cut of this face gives 2.78 J/m², as the mean of its two sides.", "Another cut of this face gives 2.95 J/m²."]}, "run_times": {"this_property": ["The learned potential PET-OMat, first guess at the structure, which DFT may not use (8 atoms): 12 s on 4 vCPUs (AMD EPYC).", "The learned potential PET-OMat, screening and relaxations of candidate slabs, 4 runs (at most 96 atoms): from 17 s (1 face) to 2.3 min (13 faces) on 16 vCPUs, summing to 3.6 min.", "r²SCAN relaxation in a fixed cell, 5 runs (spin-polarised, cell with vacuum): from 32 s (16 atoms, 81 k-points, 5 steps) to 6.3 min (64 atoms, 30 k-points, 7 steps) on 16 vCPUs, summing to 18 min.", "r²SCAN single point, 7 runs (spin-polarised): from 41 s (16 atoms, 196 k-points, cell with vacuum) to 12 min (64 atoms, 56 k-points, cell with vacuum) on 16 vCPUs, summing to 26 min.", "r²SCAN single point, 2 runs (8 atoms, spin-polarised): 1.7 min (2,352 k-points) and 3.5 min (2,380 k-points) on 4 vCPUs (Intel Xeon Platinum 8259CL).", "Together these used 13 vCPU-hours.", "These runs were for 5 cuts of its faces together."]}}